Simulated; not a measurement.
{"formula": "TiTa5Mn4", "space_group": "P4/mmm", "property": "optical response and colour of a metal", "method": {"name": "r²SCAN", "program": "dft", "known_error": "In our tests on 21 metals, its reflectance near 633 nm missed the measured one by 4 percentage points in the median, but by 19 to 28 in copper, TiN and AuAl₂, and in an earlier test by 38 in VN."}, "notes": ["The spectrum is that of independent particles, without local fields or spin–orbit coupling. The free electrons' damping isn't calculated, but taken as 0.1 eV. The transitions between bands are smeared by 0.1 eV, and their lifetimes, which would smooth peaks and dips, are left out.", "A reflectance is a flat surface's at normal incidence, and the colour is that of its mirror reflection in daylight. They and ε are means over polarisations. The film is free-standing and has that mean ε, and the sunlight is AM1.5G. The sphere is far smaller than the wavelength, and a value for a range is a mean over photon energy.", "The lowest plasmon is taken as the first energy at which ε₁ rises through zero with an ε₂ under 2, or under 5 if that zero is sharp. The strongest peak of energy loss can lie far higher. Over 8 eV ε₁ often grazes zero, so the plasmon can be many eV wide, and another zero could have counted. Its energy hasn't been tested against measurement."], "structure": {"cell": {"a": 3.055, "c": 15.82}, "sites": [["Ti", "1a", 0, 0, 0], ["Ta", "1d", 0.5, 0.5, 0.5], ["Ta", "2h", 0.5, 0.5, 0.1167], ["Ta", "2h", 0.5, 0.5, 0.3079], ["Mn", "2g", 0, 0, 0.2117], ["Mn", "2g", 0, 0, 0.4041]], "relaxed_in": "r²SCAN", "starting_structure": "a calculated one from the Alexandria database"}, "values": {"unscreened_plasma_energy_of_free_electrons_eV": 4.06, "least_unscreened_plasma_energy_over_polarisations_eV": 2.91, "polarisation_of_plasmon_and_onset": "across c", "lowest_plasmon_eV": 21.15, "interband_onset_eV": null, "reflectance_percent": {"450 nm": 58, "550 nm": 56, "633 nm": 57, "650 nm": 57}, "permittivity_at_633_nm": {"ε1": 12, "ε2": 31}, "interband_ε2": {"0.5 eV": 40, "0.75 eV": 33, "1 eV": 23, "1.25 eV": 30, "1.5 eV": 29, "2 eV": 31, "3 eV": 26, "5 eV": 15}, "colour_CIELAB": {"L*": 80, "a*": 0, "b*": -1, "C*": 1}, "sunlight_absorbed_by_an_opaque_piece_percent": 42, "daylight_through_a_10_nm_film_percent": 14, "width_of_hyperbolic_range_eV": 0.0, "absorption_of_a_small_sphere_in_water_um2_per_um3": {"400 to 700 nm": 8.2, "700 to 1350 nm": 3.5}, "mean_interband_ε2_from_800_to_2500_nm": 30}, "ground_state": {"method": "r²SCAN", "program": "dft", "energy_above_hull_meV_per_atom": 24, "magnetic_order": "none"}, "notes_on_the_results": {"notes": ["The free electrons' plasma energy is 4.06 eV (4.5 across c and 2.9 along c). The plasmon is given for light polarised across c, where the crystal conducts best. That polarisation's ε₁ first rises through zero at 0.77 eV, but with an ε₂ of 29 that is too damped to count as a plasmon. The lowest zero that is sharp, or has little loss, is the plasmon at 21.15 eV.", "Up to 8 eV, the mean ε₂ of the transitions between bands has a local peak of 32 at 1.7 eV. For light polarised across c, the ε₂ of the transitions between bands is already over 1 at 0.3 eV, the lowest energy that is looked at, so no onset is given. A clear window, in which it stays under 1 just above the plasmon, is looked for only where the plasmon lies under 5 eV.", "The absorption of a small sphere of it in water has no strong, clear peak between 0.5 and 5 eV, but rises to 35 μm² per μm³ by 5 eV. The sphere's plasmon needs ε₁ near −3.5 and a small ε₂.", "From 2.88 eV to 3.09 eV, ε₁ is negative for one polarisation and positive for another, and that is the widest of several such stretches. But to count as hyperbolic it has to be larger in size than ε₂ in both, and no such range is 0.05 eV wide. Within that stretch it comes nearest at 3.03 eV, where ε is −1.5 + 25i across c and 1.6 + 28i along c."]}, "run_times": {"this_property": ["r²SCAN single point with independent-particle optics (10 atoms, 392 k-points, 166 bands, k·p interpolation between the k-points): 2.2 min on 4 vCPUs (AMD EPYC)."]}}